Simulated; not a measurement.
{"formula": "YNi3ZnAl", "space_group": "P2/m", "property": "electric field gradients and quadrupole couplings", "method": {"name": "r²SCAN", "program": "our DFT code", "known_error": "In our tests on 74 crystals, 83 quadrupole couplings of various elements lay typically 10% from the measured ones, and within 25% four times in five, though small ones can be far off."}, "notes": ["The gradients are for atoms at rest. Vzz is the tensor's principal value of largest size. A coupling is the size of eQVzz/h, for the isotope's tabulated quadrupole moment Q (Stone, IAEA, INDC(NDS)-0833, 2021). A site's number counts its element's sites in the structure's order."], "caution": "Some of these results are doubtful; see the notes after them.", "values": {"sites": {"Y": {"Vzz_1e21_V_per_m2": 9.65, "asymmetry": 0.26}, "Ni1": {"Vzz_1e21_V_per_m2": 2.01, "asymmetry": 0.1, "isotope": "61Ni", "quadrupole_coupling_size_MHz": 7.86, "highest_NQR_line_MHz": 3.94}, "Ni2": {"Vzz_1e21_V_per_m2": -1.74, "asymmetry": 0.57, "isotope": "61Ni", "quadrupole_coupling_size_MHz": 6.8, "highest_NQR_line_MHz": 3.58}, "Zn": {"Vzz_1e21_V_per_m2": 6.24, "asymmetry": 0.08, "isotope": "67Zn", "quadrupole_coupling_size_MHz": 18.4, "highest_NQR_line_MHz": 5.52}, "Al": {"Vzz_1e21_V_per_m2": 2.87, "asymmetry": 0.13, "Vzz_axis": "at 84° to its shortest bond (to Ni)", "isotope": "27Al", "quadrupole_coupling_size_MHz": 10.2, "highest_NQR_line_MHz": 3.04}}}, "structure": {"cell": {"a": 4.917, "b": 4.013, "c": 5.029, "beta": 118.62}, "sites": [["Y", "1a", 0, 0, 0], ["Ni", "1h", 0.5, 0.5, 0.5], ["Ni", "2m", 0.3265, 0, 0.6571], ["Zn", "1e", 0.5, 0.5, 0], ["Al", "1f", 0, 0.5, 0.5]], "relaxed_in": "r²SCAN", "starting_structure": "a calculated one, made by putting other elements into a structure from the Materials Project or the Crystallography Open Database and relaxing it with the learned potential PET-OMat"}, "ground_state": {"method": "r²SCAN", "program": "our DFT code", "energy_above_hull_meV_per_atom": 17, "magnetic_order": "none"}, "notes_on_the_results": {"notes": ["By Löwdin's projections, Al's p orbital along the axis of Vzz holds 0.90 electrons, and the two across it 0.96 each on average. These counts move charge from anions to cations, so they compare only between sites with like neighbours, and to about 0.03 electron. In our tests an imbalance of under 0.2 electron followed the gradient poorly.", "The gradient at Ni1 and Ni2 is less sure than the known error says. In our repeats of gradients over 0.3 × 10²¹ V/m² that passed our other checks, our DFT code's and VASP's sizes differed by over a quarter at 17 of 48 sites of Ni and 12 of 44 of Ir, against 4% of all others.", "At Y, Ni1, Ni2 and Zn, a coarser mesh of k-points may change the gradient by up to a quarter, or by 0.04 × 10²¹ V/m² where it is small."]}, "run_times": {"this_property": ["Our DFT code, r²SCAN single point with electric field gradients, 2 runs (6 atoms): 23 s (2,160 k-points) and 33 s (4,480 k-points) on 16 vCPUs (AMD EPYC).", "Our DFT code, r²SCAN single point (6 atoms, 1,008 k-points): 40 s on 4 vCPUs (AMD EPYC).", "Together these used 18 vCPU-minutes."]}}